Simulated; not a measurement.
{"formula": "BiMgVO5", "space_group": "P2_1/c", "property": "lattice thermal conductivity", "of": {"temperature_K": 300}, "method": {"name": "the phonons' Boltzmann equation with three-phonon, four-phonon and isotope scattering, and wave-like tunnelling between branches, on forces from r²SCAN", "program": "The DFT code, phono3py 4.13 and FourPhonon 1.3, with our own scripts for the force constants", "known_error": "In our test of r²SCAN near 300 K on 44 crystals that are bonded in three dimensions, it lay typically 13% above single crystals' measured values and 50% above polycrystals', and one in ten was off by a factor of 2."}, "notes": ["The crystal is taken as perfectly ordered, and any mixing of its elements on one kind of site, as in a solid solution, would usually lower the conductivity, and greatly if their masses differ widely.", "The conductivity is a mean over directions, for the perfect lattice as it is at 0 K, whether or not that survives to this temperature.", "The force constants were fitted to the forces in 70 randomly displaced supercells, with Born charges found by perturbation theory with r²SCAN.", "The strongest bonds set the cubic forces' share, which says little of a loosely held atom.", "The carriers' medians are weighted by the heat that each mode carries, and that of the free path needn't be the product of the other two. These medians follow whichever modes still carry the heat, so more scattering can raise them.", "Branches are counted from the lowest at each wavevector.", "The phonons' mesh has 135 wavevectors, and a listed mode's share of the heat is that of all its equivalent wavevectors together. The modes nearest Γ also stand for the longer waves that the mesh misses, so their shares, and those of the lowest frequencies, depend on the mesh.", "Tunnelling between branches is in the conductivity, and is left out of the shares of the heat and of the medians.", "Wavevectors q are in the reciprocal axes of the conventional cell.", "The vibrations are calculated without spin–orbit coupling, which can shift them with such heavy atoms.", "The remaining notes are on the crystal's structure and ground state.", "With spin–orbit coupling a gap in r²SCAN is usually too narrow, so it needn't be nearer the real one than the gap without."], "caution": "The crystal's structure or ground state is in some doubt; see the notes after the results.", "values": {"conductivity_W_per_m_K": 2.9, "conductivity_by_axis_W_per_m_K": {"a": 3.1, "b": 2.6, "c": 3.3}, "principal_conductivities_W_per_m_K": [2.6, 2.8, 3.4], "isotopically_pure_conductivity_W_per_m_K": 2.9, "conductivity_in_100_nm_grains_W_per_m_K": 2.0, "conductivity_by_axis_within_one_100_nm_grain_W_per_m_K": {"a": 2.0, "b": 1.9, "c": 2.2}, "frequency_below_which_heat_is_carried_in_100_nm_grains_cm-1": {"50%": 49, "90%": 240}, "percent_of_heat_by_the_lowest_three_branches_in_100_nm_grains": 63, "lattice_thermal_diffusivity_mm2_per_s": 1.3, "isochoric_heat_capacity_MJ_per_m3_K": 2.25, "heat_carriers": {"median_free_path_nm": 50, "median_speed_km_per_s": 2.5, "median_lifetime_ps": 18, "percent_of_heat_capacity_that_carries_half_the_heat": 0.39}, "frequency_below_which_heat_is_carried_cm-1": {"50%": 39, "90%": 146}, "percent_of_heat_by_frequency_cm-1": {"0 to 50": 72, "50 to 100": 16, "100 to 150": 3, "150 to 200": 3, "200 to 250": 1, "250 to 300": 1, "300 to 350": 1, "over 350": 4}, "percent_of_heat_by_branch": {"1": 29, "2": 28, "3": 18, "4": 5, "5": 5, "6": 0, "7 to 96": 15}, "modes_that_carry_the_most_heat": [{"branch": 3, "at": "q = (1/9, 0, 0)", "equivalent_wavevectors": 2, "frequency_cm-1": 36, "speed_km_per_s": 4.5, "lifetime_ps": 47, "percent_of_heat": 7.6}, {"branch": 2, "at": "q = (1/9, 0, −1/5)", "equivalent_wavevectors": 2, "frequency_cm-1": 25, "speed_km_per_s": 2.5, "lifetime_ps": 91, "percent_of_heat": 5.8}, {"branch": 1, "at": "q = (0, 1/3, 0)", "equivalent_wavevectors": 2, "frequency_cm-1": 21, "speed_km_per_s": 2.0, "lifetime_ps": 93, "percent_of_heat": 4.8}, {"branch": 3, "at": "q = (0, 0, 1/5)", "equivalent_wavevectors": 2, "frequency_cm-1": 43, "speed_km_per_s": 4.3, "lifetime_ps": 21, "percent_of_heat": 3.7}, {"branch": 1, "at": "q = (1/9, 1/3, 0)", "equivalent_wavevectors": 4, "frequency_cm-1": 31, "speed_km_per_s": 2.7, "lifetime_ps": 26, "percent_of_heat": 3.5}, {"branch": 1, "at": "q = (1/9, 0, −1/5)", "equivalent_wavevectors": 2, "frequency_cm-1": 23, "speed_km_per_s": 2.4, "lifetime_ps": 58, "percent_of_heat": 3.2}, {"branch": 2, "at": "q = (1/9, 1/3, 0)", "equivalent_wavevectors": 4, "frequency_cm-1": 36, "speed_km_per_s": 2.7, "lifetime_ps": 22, "percent_of_heat": 3.0}, {"branch": 2, "at": "q = (1/9, 0, 1/5)", "equivalent_wavevectors": 2, "frequency_cm-1": 39, "speed_km_per_s": 2.9, "lifetime_ps": 47, "percent_of_heat": 2.9}], "heat_capacity_weighted_anharmonic_linewidth_percent_of_frequency": 2.9, "cubic_forces_at_classical_thermal_displacements_percent_of_harmonic": 14, "four_phonon_percent_of_heat_carrying_phonons_scattering": 7, "tunnelling_percent_of_conductivity": 14}, "structure": {"cell": {"a": 5.31, "b": 11.605, "c": 7.847, "beta": 113.03}, "sites": [["Bi", "4e", 0.0656, 0.0947, 0.1796], ["Mg", "4e", 0.4491, 0.079, 0.8236], ["V", "4e", 0.1897, 0.6492, 0.9732], ["O", "4e", 0.1493, 0.1729, 0.6311], ["O", "4e", 0.2373, 0.0261, 0.9837], ["O", "4e", 0.2569, 0.5731, 0.1741], ["O", "4e", 0.2958, 0.5699, 0.8261], ["O", "4e", 0.3261, 0.7145, 0.5155]], "relaxed_in": "r²SCAN", "starting_structure": "a calculated one from the Materials Project"}, "ground_state": {"method": "r²SCAN", "program": "dft", "energy_above_hull_meV_per_atom": 0, "magnetic_order": "none"}, "notes_on_the_results": {"notes": ["The direction of the lowest principal value lies along b.", "The conductivity would be 7% higher without four-phonon scattering, and unchanged in the relaxation-time approximation.", "Our own correction for the longest sound waves, which phono3py's mesh samples poorly, gives 20% of the conductivity.", "The grains' walls are taken to scatter every phonon. The conductivity in grains includes 0.43 W/(m K) of tunnelling, which was calculated again with the walls' scattering added to the modes' widths. The values by axis within one grain include tunnelling.", "Tunnelling isn't calculated again for the mean values without four-phonon scattering and with one isotope of each element, but is held at 0.42 W/(m K).", "By the fitted force constants, the lowest optical mode at Γ is 43 cm⁻¹, with 71% of its kinetic energy on Bi and 14% on O; and the lowest mode of the waves that double the cell, at q = (0, 1/2, 0), is 30 cm⁻¹, with 62% of its kinetic energy on Bi, 19% on O and 12% on V. Under 40 cm⁻¹ the fit can be off by tens of cm⁻¹, and can hide a weak instability. A mode can be low because its atoms are heavy, so these shares needn't show which atom is held most loosely.", "A separate calculation of its harmonic spectrum, by frozen waves, found no imaginary mode at its own wavevectors.", "The remaining notes are on the crystal's structure and ground state.", "Learned potentials relaxed some other structures of this formula and put them higher, and DFT didn't calculate them, so one may still be lower.", "The ground state's band edges weren't searched for again with spin–orbit coupling, so its gap with that may be too wide.", "Without spin–orbit coupling, a wide gap in r²SCAN of an oxide of Bi is typically within about 10% of the measured edge of absorption."]}, "run_times": {"this_property": ["Drawing of randomly displaced supercells: 4 s on 4 vCPUs (AMD EPYC).", "r²SCAN single point, 74 runs: from 9 s (96 atoms, 2 k-points) to 64 s (160 atoms, 6 k-points) on 16 vCPUs (AMD EPYC), summing to 32 min.", "r²SCAN DFPT permittivity and Born charges with their ground state (32 atoms, 24 k-points, further k-points of its own for the field's response): 29 s on 16 vCPUs (AMD EPYC).", "phono3py and FourPhonon, phonon Boltzmann transport with three-phonon scattering and randomly sampled four-phonon processes, after a fit of force constants to given forces (32 atoms, 135 three-phonon q-points): 9.2 min on 16 vCPUs (Intel Xeon).", "Together these used 11 vCPU-hours."]}}